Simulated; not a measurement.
{"formula": "Ca8Cu2In", "space_group": "C2/m", "property": "Bader charges", "method": {"name": "r²SCAN, with Bader's analysis of the density", "program": "our DFT code", "known_error": "In our tests on over 100 crystals, our DFT code's and VASP's mean charges of an element differed by 0.01 e in the median, and by about 0.3 e at most, in perchlorates, where our DFT code's match a calculation with all the electrons."}, "notes": ["Sites are numbered by element in the order of the structure's list, and are given only where an element's atoms differ by 0.05 e or more.", "A Bader charge is not an oxidation state: in a salt it's usually smaller, and in an alloy it also counts how the atoms share the space.", "Our own script averages the atoms' charges, and gives any maximum of the density on a bond between two like atoms of a non-metal or metalloid to those atoms.", "Electrons between the atoms, as in an electride, count as an atom's unless the density has a maximum there."], "structure": {"cell": {"a": 9.323, "b": 13.698, "c": 5.672, "beta": 104.23}, "sites": [["Ca", "4g", 0, 0.2428, 0], ["Ca", "4i", 0.3748, 0, 0.1918], ["Ca", "8j", 0.1939, 0.1301, 0.5843], ["Cu", "4h", 0, 0.3169, 0.5], ["In", "2a", 0, 0, 0]], "relaxed_in": "r²SCAN", "starting_structure": "a calculated one from the Alexandria database"}, "values": {"mean_charges_e": {"Ca": 1.12, "Cu": -3.0, "In": -2.99}, "charges_of_unlike_sites_e": {"Ca1": 1.14, "Ca2": 1.16, "Ca3": 1.1}, "mean_basin_volumes_Å3": {"Ca": 20.2, "Cu": 58.4, "In": 72.4}}, "ground_state": {"method": "r²SCAN", "program": "our DFT code", "energy_above_hull_meV_per_atom": 83, "magnetic_order": "none"}, "run_times": {"this_property": ["Our DFT code, r²SCAN single point with Bader charges (11 atoms, 288 k-points): 24 s on 16 vCPUs (AMD EPYC)."]}}